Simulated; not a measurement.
{"formula": "Cs3KIn2Br6", "space_group": "C2/m", "property": "relaxed structure and formation energy", "method": {"name": "r²SCAN+rVV10", "program": "dft"}, "notes": ["A learned potential took the relaxation's first steps, and DFT finished it. No distortion of lower symmetry was looked for, except any that an order of spins or orbitals brings, so the crystal may be unstable against one.", "The hull is built from a list of measured and predicted phases of these elements, in the same method. Most of those were relaxed by a learned potential and then loosely by DFT, which in a few left the potential's cell as it was.", "A label such as Cs1 counts that element's sites, in the structure's order.", "The formation energy is relative to bcc Cs, bcc K, fcc In and solid Br₂.", "Our list of phases has no other structure of this formula, so none was compared.", "The gap of a halide in r²SCAN+rVV10 is typically 25 to 35% too narrow, by our tests."], "caution": "Some of these results are doubtful; see the notes after them.", "values": {"formation_energy_eV_per_atom": -1.563, "energy_above_hull_meV_per_atom": 56, "cohesive_energy_eV_per_atom": 3.02, "band_gap_eV": 3.2, "gap_is_direct": false, "least_direct_gap_eV": 3.51, "density_g_per_cm3": 4.03, "volume_Å3_per_atom": 39.35, "magnetic_order": "none", "dimensions_of_bonding": 3, "is_polar": false, "nearest_neighbours_Å": {"In–Br": 2.98, "K–Br": 3.17, "Cs–Br": 3.44}, "neighbours": {"Cs1": "6 Br (2 at 3.44 and 4 at 3.57 Å) [CsBr₆ octahedron, angles 80 to 100°]", "Cs2": "7 Br at 3.57 to 4.07 Å and 2 In at 4.00 Å", "K": "6 Br (2 at 3.17 and 4 at 3.31 Å) [KBr₆ octahedron, angles 80 to 100°]", "In": "5 Br (1 at 2.98, 2 at 3.28 and 2 at 3.32 Å) [InBr₅ square pyramid]", "Br1": "1 K at 3.17 Å, 2 In at 3.32 Å and 3 Cs (2 at 3.57 and 1 at 3.71 Å)", "Br2": "2 In at 3.28 Å and 4 Cs (1 at 3.44, 2 at 3.62 and 1 at 3.72 Å)", "Br3": "1 In at 2.98 Å, 2 K at 3.31 Å and 3 Cs (2 at 3.57 and 1 at 4.07 Å)"}, "lowest_mixture_of_other_formulas": [{"formula": "Cs3InBr6", "space_group": "P4_2/m", "share_of_atoms": 0.556, "formation_energy_eV_per_atom": -1.702, "structure_is_by_analogy": true}, {"formula": "CsBr", "space_group": "Pm-3m", "share_of_atoms": 0.167, "formation_energy_eV_per_atom": -2.06, "structure_is_from": "the Materials Project"}, {"formula": "KBr", "space_group": "Fm-3m", "share_of_atoms": 0.167, "formation_energy_eV_per_atom": -1.979, "structure_is_from": "the Materials Project"}, {"formula": "In", "share_of_atoms": 0.111}], "energy_above_that_mixture_meV_per_atom": 56}, "structure": {"cell": {"a": 20.275, "b": 5.061, "c": 9.23, "beta": 94.37}, "sites": [["Cs", "2a", 0, 0, 0], ["Cs", "4i", 0.313, 0, 0.7485], ["K", "2c", 0, 0, 0.5], ["In", "4i", 0.3398, 0, 0.2548], ["Br", "4i", 0.1568, 0, 0.5116], ["Br", "4i", 0.1681, 0, -0.0283], ["Br", "4i", 0.4869, 0, 0.2687]], "relaxed_in": "r²SCAN+rVV10", "before_relaxation": {"source": "a calculated one from the Alexandria database", "space_group": "C2/m", "cell": {"a": 21.659, "b": 4.98, "c": 9.925, "beta": 102.93}, "sites": [["Cs", "2a", 0, 0, 0], ["Cs", "4i", 0.3316, 0, 0.6738], ["K", "2c", 0, 0, 0.5], ["In", "4i", 0.3359, 0, 0.1727], ["Br", "4i", 0.1597, 0, 0.5893], ["Br", "4i", 0.1709, 0, 0.0614], ["Br", "4i", 0.4943, 0, 0.264]]}}, "notes_on_the_results": {"notes": ["The crystal's relaxation moved far from the starting structure.", "Through its 5 Br, In shares edges with 2 In. That count leaves out Cs and K.", "No moments survive from a start with parallel spins.", "The band gap is indirect, from the zone-boundary point k = (0.5, 0.5, −0.5) to the zone-boundary point k = (0, 0, 0.5). The least direct gap lies at the zone-boundary point k = (1, 0, −0.5). Here k is in the reciprocal axes of the conventional cell."], "on_the_method": {"known_error": "On compounds with a large volume per atom in our tests, it missed measured formation enthalpies by 0.06 eV per atom and volumes by 1.7% on average. Its competing phases and elements may have used any of our builds. Put on one zero, their energies agreed within 0.13 meV per atom in nine of ten, but about one magnetic run in fifty ended in another state."}}, "run_times": {"relaxation_and_ground_state": ["The learned potential PET-MAD, first guess at the structure, which DFT may not use (12 atoms): 16 s on 4 vCPUs (AMD EPYC).", "r²SCAN+rVV10 single point (12 atoms, 24 k-points, spin-polarised): 19 s on 4 vCPUs (Intel Xeon).", "r²SCAN+rVV10 relaxation, 3 runs (12 atoms): from 5 s (80 k-points, 2 steps) to 27 s (24 k-points, 15 steps) on 16 vCPUs, summing to 43 s.", "r²SCAN+rVV10 single point with band energies, 2 runs (12 atoms, 25 k-points): 5 s (bands at 37 k-points) and 11 s (bands at 55 k-points) on 16 vCPUs.", "r²SCAN+rVV10 single point with band energies (12 atoms, 25 k-points, bands at 11 k-points): 14 s on 4 vCPUs (Intel Xeon).", "Together these used 19 vCPU-minutes."]}}